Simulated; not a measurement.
{"formula": "C13H14CuN2O6", "space_group": "P-1", "property": "magnetic ground state among collinear orders", "method": {"name": "r²SCAN+rVV10", "program": "dft", "known_error": "On insulators without a U in our tests, it told rightly whether a magnet has a net moment or is an antiferromagnet in 124 of 135, missed measured ordered moments by 0.4 μB on average, and gave an order to 9 of 22 that really have none. Its competing phases and elements may have used any of our builds. Put on one zero, their energies agreed within 0.13 meV per atom in nine of ten, but about one magnetic run in fifty ended in another state."}, "notes": ["The moments are spins alone, and a site's is that within a sphere whose radius is about 0.4 of its atom's shortest bond.", "A label such as N2 counts that element's sites, in the structure's order.", "r²SCAN binds monovalent Cu in oxides too weakly against divalent Cu and the metal, by about 0.1 eV for each Cu atom in our test against measurement. So it makes Cu₂O unstable against CuO and Cu, though the real one is stable.", "Without a U, the gap in r²SCAN+rVV10 of a compound with moments on an open d shell can be several times too narrow."], "caution": "Some of these results are doubtful; see the notes after them.", "structure": {"cell": {"a": 9.211, "b": 8.998, "c": 10.314, "alpha": 59.62, "beta": 66.01, "gamma": 73.11}, "sites": [["N", "2i", 0.1367, 0.2595, 0.0714], ["N", "2i", 0.2771, 0.291, 0.0365], ["H", "2i", 0.0657, 0.9736, 0.8225], ["H", "2i", 0.0715, 0.799, 1.0064], ["H", "2i", 0.1026, 0.4713, 0.6038], ["H", "2i", 0.1014, 0.0496, 0.4935], ["H", "2i", 0.2264, 0.6036, 0.5901], ["H", "2i", 0.1955, 0.4007, 0.7503], ["H", "2i", 0.1992, 0.7199, 0.2417], ["H", "2i", 0.2546, 0.8699, 0.8558], ["H", "2i", 0.2298, 0.2851, 0.4701], ["H", "2i", 0.274, 0.0982, 0.9004], ["H", "2i", 0.3714, 0.1116, 0.5453], ["H", "2i", 0.3979, 0.3289, 0.4841], ["H", "2i", 0.4479, 0.7115, 0.7257], ["H", "2i", 0.4819, 0.9923, 0.2804], ["Cu", "2i", 0.3491, 0.4072, 0.1067], ["C", "2i", 0.0073, 0.3171, 0.1658], ["C", "2i", 0.0105, 0.4175, 0.2376], ["C", "2i", 0.1334, 0.8508, 0.8791], ["C", "2i", 0.1377, 0.5123, 0.6689], ["C", "2i", 0.1423, 0.7264, 0.8183], ["C", "2i", 0.1829, 0.9164, 0.3746], ["C", "2i", 0.314, 0.7584, 0.2118], ["C", "2i", 0.3283, 0.8582, 0.2734], ["C", "2i", 0.3562, 0.2468, 0.4592], ["C", "2i", 0.3891, 0.139, 0.866], ["C", "2i", 0.4023, 0.2369, 0.9301], ["C", "2i", 0.4482, 0.7122, 0.1067], ["C", "2i", 0.4762, 0.9099, 0.2346], ["O", "2i", 0.049, 0.88, 0.406], ["O", "2i", 0.1384, 0.457, 0.2246], ["O", "2i", 0.2065, 0.0098, 0.4276], ["O", "2i", 0.274, 0.6629, 0.7576], ["O", "2i", 0.4413, 0.629, 0.0346], ["O", "2i", 0.4416, 0.266, 0.3022]], "relaxed_in": "r²SCAN+rVV10", "starting_structure": "a measured one from the Crystallography Open Database"}, "values": {"magnetic_order": "antiferromagnetic", "kind_of_order_is_decided_in_this_method": true, "net_moment_μB_per_formula_unit": 0.0, "site_moments_μB": {"N2": [0.07, -0.07], "Cu": [0.61, -0.61], "O2": [0.06, -0.06], "O5": [0.05, -0.05]}, "list_of_orders": [{"order": "spins opposed in all of the Cu–Cu pairs at 3.06 Å, all at 7.33 Å, all at 7.94 Å and none at 8.46 Å", "energy_meV_per_magnetic_atom": -2.1}, {"order": "the ground state's order (spins opposed in all of the Cu–Cu pairs at 3.06 Å, all at 7.33 Å, all at 7.94 Å and all at 8.46 Å)", "energy_meV_per_magnetic_atom": -2.1}, {"order": "spins opposed in all of the Cu–Cu pairs at 3.06 Å, none at 7.33 Å, all at 7.94 Å and none at 8.46 Å", "energy_meV_per_magnetic_atom": -2.1}, {"order": "spins opposed in all of the Cu–Cu pairs at 3.06 Å, none at 7.33 Å, all at 7.94 Å and all at 8.46 Å", "energy_meV_per_magnetic_atom": -2.1}, {"order": "parallel spins", "energy_meV_per_magnetic_atom": 0}]}, "ground_state": {"method": "r²SCAN+rVV10", "program": "dft", "energy_above_hull_meV_per_atom": 247}, "notes_on_the_results": {"notes": ["By their coarse meshes of k-points, the list's energies can be several meV off.", "Some of its opposed spins lie within one molecule or ion, so they may only be paired there, with no long-range order.", "Its volume ends 6% smaller than in the measured structure from which it began. The calculation leaves out thermal and zero-point expansion.", "Spins are opposed in all of the Cu–Cu pairs at 3.06 Å. The spins form alternating (110) layers, 3.1 Å apart.", "This is the lowest state found from 22 collinear starts. The list's distances and energies, per Cu, are from rougher runs with fewer k-points, on the structure relaxed from parallel spins. With the two compared states relaxed and with the full k-points, this state lies 3.9 meV per Cu below parallel spins. The list leaves out further states, from −2.1 up."]}}